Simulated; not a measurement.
{"formula": "Zn2GaPN4", "space_group": "I-4", "property": "dielectric response", "method": {"name": "r²SCAN perturbation theory, at 0 K", "program": "dft", "known_error": "In our tests against measurements, in r²SCAN, electronic permittivities of main-group and closed-shell compounds were typically 4% too high (65 crystals), and static ones under 20 were 4% off (85, mostly measured at room temperature)."}, "notes": ["The indices and the reflectance, at normal incidence, hold well below the gap and above the vibrations, and the polarisability is by Clausius and Mossotti's relation. A single permittivity is a mean over directions, and the single index and the reflectance follow from the mean electronic permittivity. The principal indices are listed lowest first, and the birefringence is their spread.", "Tensors have x along a and y in the plane of a and b, and a Born tensor is that of the atom at its site's listed position, with a row for each direction of the field. An element's sites are numbered in the structure's order.", "The listed frequencies are harmonic, at Γ and transverse, with each degenerate set given once. Stability away from Γ wasn't calculated.", "The static permittivity is for a cell that keeps its shape, so it leaves out any part from a piezoelectric strain.", "The remaining notes are on the crystal's structure and ground state.", "The gap in r²SCAN is typically 20 to 30% too narrow, by our tests."], "caution": "The crystal's structure or ground state is in some doubt; see the notes after the results.", "values": {"static_permittivity": 9.96, "electronic_permittivity": 5.13, "ionic_permittivity": 4.83, "refractive_index": 2.26, "principal_refractive_indices": [2.257, 2.269, 2.269], "birefringence": 0.013, "reflectance_below_the_gap": 0.15, "electronic_polarisability_Å3_per_formula_unit": 11.7, "static_permittivity_tensor": [[9.99, 0, 0], [0, 9.99, 0], [0, 0, 9.92]], "electronic_permittivity_tensor": [[5.15, 0, 0], [0, 5.15, 0], [0, 0, 5.09]], "born_charges_e": [{"site": "Zn1", "mean": 1.96, "tensor": [[1.91, 0.07, 0], [-0.07, 1.91, 0], [0, 0, 2.05]]}, {"site": "Zn2", "mean": 2.05, "tensor": [[2.28, -0.01, 0], [0.01, 2.28, 0], [0, 0, 1.59]]}, {"site": "Ga", "mean": 2.81, "tensor": [[2.69, -0.11, 0], [0.11, 2.69, 0], [0, 0, 3.05]]}, {"site": "P", "mean": 3.6, "tensor": [[3.56, 0.12, 0], [-0.12, 3.56, 0], [0, 0, 3.67]]}, {"site": "N", "mean": -2.6, "tensor": [[-2.52, 0.31, 0.4], [0.34, -2.7, -0.59], [0.36, -0.49, -2.59]]}], "infrared_active_frequencies_cm-1": [175, 183, 196, 235, 354, 393, 501, 607, 651, 692, 855, 858], "permittivity_that_each_adds": [0.01, 0.02, 0.07, 0.09, 1.57, 0.84, 0.05, 0.31, 0.88, 0.0, 0.62, 0.37], "other_optical_frequencies_cm-1": [584, 617, 884], "highest_polar_longitudinal_frequency_cm-1": 971}, "structure": {"cell": {"a": 4.471, "c": 8.479}, "sites": [["Zn", "2a", 0, 0, 0], ["Zn", "2c", 0, 0.5, 0.25], ["Ga", "2b", 0, 0, 0.5], ["P", "2d", 0, 0.5, 0.75], ["N", "8g", 0.2047, 0.2784, 0.6363]], "relaxed_in": "r²SCAN", "starting_structure": "a calculated one from the Alexandria database"}, "ground_state": {"method": "r²SCAN", "program": "dft", "energy_above_hull_meV_per_atom": 12, "magnetic_order": "none"}, "notes_on_the_results": {"notes": ["Of the 4.83 that the ions add to the mean permittivity, 1.57 comes from the vibration at 354 cm⁻¹ (kinetic energy 38% N, 30% P, 16% Zn and 15% Ga), 0.88 from that at 651 cm⁻¹ (71% N and 25% P) and 0.84 from that at 393 cm⁻¹ (40% N, 30% Ga, 20% P and 11% Zn). The polar vibrations' mean frequency, weighted by what each adds and taken over inverse squares, is 431 cm⁻¹.", "The lowest optical vibration's kinetic energy is 86% Zn, and the highest one's 100% N.", "The remaining notes are on the crystal's structure and ground state.", "The crystal lies 12 meV per atom above another structure of this formula, one from our own calculations in space group Pc."]}, "run_times": {"this_property": ["r²SCAN DFPT Γ-point phonons, permittivity and Born charges with their ground state (8 atoms, 5×5×5 k-mesh, 6×6×6 k-mesh for the field's response in a reduced basis): 2.2 min on 16 vCPUs (AMD EPYC)."]}}